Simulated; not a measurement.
{"formula": "PdPtCu2", "space_group": "Fm-3m", "property": "plasma frequency and Fermi velocity", "method": {"name": "r²SCAN", "program": "The DFT code and BoltzTraP2 26.3.1", "known_error": "In our tests on 28 metals, its plasma frequencies missed the measured ones by 13% in the median and were mostly too high, most of all in the magnets Fe and FeSn, at 1.7 and 2.6 times the measured."}, "notes": ["BoltzTraP2 interpolated the bands from 15180 irreducible k-points. The sums over the Fermi surface are at 300 K, without spin–orbit coupling. The plasma frequency is Drude's, unscreened. All electrons are taken to have one mean free path λ, which isn't calculated. Correlations that make electrons heavier are left out."], "caution": "The crystal's structure or ground state is in some doubt; see the notes after the results.", "values": {"plasma_frequency_eV": 5.78, "rms_fermi_velocity_1e5_m_per_s": 4.01, "resistivity_times_mean_free_path_1e-16_ohm_m2": 8.44}, "structure": {"cell": {"a": 5.971}, "sites": [["Pd", "4a", 0, 0, 0], ["Pt", "4b", 0.5, 0.5, 0.5], ["Cu", "8c", 0.25, 0.25, 0.25]], "relaxed_in": "r²SCAN", "starting_structure": "a calculated one from the Alexandria database"}, "ground_state": {"method": "r²SCAN", "program": "dft", "energy_above_hull_meV_per_atom": 20, "magnetic_order": "none"}, "notes_on_the_results": {"notes": ["On their own k-mesh, these sums have 1.06 states per eV and atom at the Fermi level.", "The remaining notes are on the crystal's structure and ground state.", "Another structure of this formula, one from Alexandria in space group Cmmm, lies 10 meV per atom below the crystal.", "Spin–orbit coupling takes the ground state's density of states at the Fermi level from 0.96 to 0.63 per eV per atom. So large a change may come from a sharp peak, and is then unreliable."]}, "run_times": {"this_property": ["r²SCAN single point with band energies, 12 runs (4 atoms, 1,024 k-points): from 7 s (bands at 56 k-points) to 16 s (bands at 1,012 k-points) on 4 vCPUs (AMD EPYC), summing to 2.4 min.", "r²SCAN single point with band energies, 13 runs (4 atoms, 1,024 k-points): from 7 s (bands at 1,364 k-points) to 12 s (bands at 1,687 k-points) on 16 vCPUs (AMD EPYC), summing to 2.1 min.", "BoltzTraP2, band interpolation and Boltzmann transport, 5 runs (4 atoms, 6 bands): from 15 s (56 irreducible k-points) to 99 s (2,024 irreducible k-points) on 4 vCPUs (AMD EPYC), summing to 2.8 min.", "BoltzTraP2, band interpolation and Boltzmann transport, 2 runs (4 atoms, 6 bands): 5.7 min (5,456 irreducible k-points) and 41 min (15,180 irreducible k-points) on 32 vCPUs.", "Together these used 26 vCPU-hours."]}}